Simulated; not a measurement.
{"series": "Ga through sheets with a divacancy", "what_changes": "the sheet", "about": "These values are gathered from the members' own records, and the series may have further members that aren't given here. A pair of members is compared in the methods that have both. The methods disagree on it if two put it in opposite orders, each by more than any stated margin, and it's otherwise too close to tell if one is within that margin. Signs are counted likewise. A percentage is null where the mean size is within the margin. Agreement between methods doesn't show that they're right.", "quantities": [{"quantity": "the barrier for one neutral atom to pass through, from where it lands on the upper face (0 where it falls into the opening; a low one can hide a deep trap, as it leaves out the energy to get away), in eV", "methods_and_checks": ["Plane-wave PAW DFT in our DFT code, on a neutral, free-standing sheet. r²SCAN+rVV10 (in TaS₂ and NbS₂, rev-vdW-DF2) relaxed the minima and paths, which the learned potential PET-MAD-S 1.6 proposed, and the other functionals are single points at its structures. The barriers are unchecked, as we found no measured one for a metal's passage through a known opening. Against related measurements, mostly on supported sheets or bulk crystals, r²SCAN+rVV10 missed two of our marks. Taking a top under the free atom's energy plus 0.3 eV as passable, it gave 4 of 5 reported outcomes (3 of them inferred with DFT's help), but not the only one that was blocked, Au at bilayer silica. For K on graphene it gave a binding 46% (0.46 eV) stronger, and a height just over 7% lower, than those on graphite, against marks of 25% and 7%. It met our marks on 6 bond lengths in graphene's holes (1.2% off on average; 4 are EXAFS fits of N-doped carbon powders) and on adatoms' sites and magnetism (5 of 6 right, but not Co's site). The search can miss a lower path or minimum. A second one, with other random starts and twice the effort, moved 5 of 58 random cases' barriers by over 0.1 eV: one down by 0.4 eV (53%), and four up by 8 to 14%. Another learned potential led DFT to a barrier over 0.1 eV lower in 2 of 27 (by 4 to 5%), and to such a deeper minimum in 1 of 28 (by 7% of its binding). Cells about twice as large moved 10 barriers by 0.05 eV on average (1.5% of their mean, but 45% of the smallest), and their binding energies by up to 7%, though the cases that depend most on the k-mesh weren't among them. In 4 cases VASP, on the same structures, differed by up to 0.02 eV in the barrier (at most 8%) and up to 0.13 eV in the binding energy (29% of that one)."], "members": [{"member": "graphene", "note": "A trap lies on the path, out of which the atom has to climb about 3.0 eV in r²SCAN+rVV10, more than the barrier from above. In r²SCAN+rVV10 the opening holds the atom 3.7 eV more tightly than the perfect sheet does, so getting away costs more than passing.", "r²SCAN+rVV10": 0.39, "HSE06+rVV10": 0.57, "rev-vdW-DF2": 0.55, "RPBE": 0.64}, {"member": "monolayer h-BN", "note": "From above the atom relaxes as far as it does from below, so no barrier was found on the way in. What holds it back is the depth of its minimum. Another drop stopped further out, at a height of 0.7 Å and 0.3 eV higher in r²SCAN+rVV10, and the hop in from there wasn't climbed. In r²SCAN+rVV10 the opening holds the atom 6.4 eV more tightly than the perfect sheet does, so getting away costs more than passing.", "r²SCAN+rVV10": 0.0}]}, {"quantity": "the atom's binding energy in the deepest minimum that was found at the opening with the sheet's atoms in their places, from the free atom (positive where it binds), in eV", "methods_and_checks": ["Plane-wave PAW DFT in our DFT code, on a neutral, free-standing sheet. r²SCAN+rVV10 (in TaS₂ and NbS₂, rev-vdW-DF2) relaxed the minima and paths, which the learned potential PET-MAD-S 1.6 proposed, and the other functionals are single points at its structures. The barriers are unchecked, as we found no measured one for a metal's passage through a known opening. Against related measurements, mostly on supported sheets or bulk crystals, r²SCAN+rVV10 missed two of our marks. Taking a top under the free atom's energy plus 0.3 eV as passable, it gave 4 of 5 reported outcomes (3 of them inferred with DFT's help), but not the only one that was blocked, Au at bilayer silica. For K on graphene it gave a binding 46% (0.46 eV) stronger, and a height just over 7% lower, than those on graphite, against marks of 25% and 7%. It met our marks on 6 bond lengths in graphene's holes (1.2% off on average; 4 are EXAFS fits of N-doped carbon powders) and on adatoms' sites and magnetism (5 of 6 right, but not Co's site). The search can miss a lower path or minimum. A second one, with other random starts and twice the effort, moved 5 of 58 random cases' barriers by over 0.1 eV: one down by 0.4 eV (53%), and four up by 8 to 14%. Another learned potential led DFT to a barrier over 0.1 eV lower in 2 of 27 (by 4 to 5%), and to such a deeper minimum in 1 of 28 (by 7% of its binding). Cells about twice as large moved 10 barriers by 0.05 eV on average (1.5% of their mean, but 45% of the smallest), and their binding energies by up to 7%, though the cases that depend most on the k-mesh weren't among them. In 4 cases VASP, on the same structures, differed by up to 0.02 eV in the barrier (at most 8%) and up to 0.13 eV in the binding energy (29% of that one)."], "members": [{"member": "graphene", "r²SCAN+rVV10": 4.71, "HSE06+rVV10": 4.6, "rev-vdW-DF2": 3.79, "RPBE": 2.91}, {"member": "monolayer h-BN", "r²SCAN+rVV10": 6.72, "HSE06+rVV10": 6.85, "rev-vdW-DF2": 6.02, "RPBE": 5.28}], "agreement": {"margin": 0.1, "all methods": {"on_each_member's_sign": {"agree": 2, "disagree": 0}, "on_each_pair's_order": {"agree": 1, "disagree": 0}}, "HSE06+rVV10 against r²SCAN+rVV10": {"on_each_member's_sign": {"agree": 2, "disagree": 0}, "on_each_pair's_order": {"agree": 1, "disagree": 0}, "mean_difference": 0.01, "mean_absolute_difference_as_percent_of_the_mean_size": 2.1, "mean_absolute_difference_in_changes_between_members_as_percent_of_their_mean_size": 11.9}, "rev-vdW-DF2 against r²SCAN+rVV10": {"on_each_member's_sign": {"agree": 2, "disagree": 0}, "on_each_pair's_order": {"agree": 1, "disagree": 0}, "mean_difference": -0.81, "mean_absolute_difference_as_percent_of_the_mean_size": 14.2, "mean_absolute_difference_in_changes_between_members_as_percent_of_their_mean_size": 10.9}, "RPBE against r²SCAN+rVV10": {"on_each_member's_sign": {"agree": 2, "disagree": 0}, "on_each_pair's_order": {"agree": 1, "disagree": 0}, "mean_difference": -1.62, "mean_absolute_difference_as_percent_of_the_mean_size": 28.3, "mean_absolute_difference_in_changes_between_members_as_percent_of_their_mean_size": 17.9}}}]}